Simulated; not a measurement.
{"formula": "Fe2Ga2S5", "space_group": "P6_3/mmc", "property": "a calculation that gave no result", "of": {"calculation": "the dielectric response"}, "method": {"name": "the dielectric response, for the crystal as relaxed in r²SCAN+rVV10", "program": "dft"}, "notes": ["Those differ slightly, which adds to the error of any difference between the runs, and can by itself fail a check.", "The remaining notes are on the crystal's structure and ground state.", "Without a U, r²SCAN+rVV10 can turn an insulating sulfide or selenide with moments into a metal, as r²SCAN did GaV₄S₈ in our tests, though most such metals had no gap in HSE06 either.", "r²SCAN+rVV10 can give a metal moments that are too large, or that the real one lacks, and can choose the wrong order."], "caution": "The crystal's structure or ground state is in some doubt; see the notes after the results.", "structure": {"cell": {"a": 3.638, "c": 29.57}, "sites": [["Fe", "4e", 0, 0, 0.2063], ["Ga", "4f", "1/3", "2/3", 0.5881], ["S", "2c", "1/3", "2/3", 0.25], ["S", "4f", "1/3", "2/3", 0.0537], ["S", "4f", "1/3", "2/3", 0.6624]], "relaxed_in": "r²SCAN+rVV10", "starting_structure": "a calculated one from the Materials Project"}, "ground_state": {"method": "r²SCAN+rVV10", "program": "dft", "energy_above_hull_meV_per_atom": 41, "magnetic_order": "antiferromagnetic", "kind_of_order_is_decided_in_this_method": false}, "notes_on_the_results": {"notes": ["It was stopped before it finished.", "Perturbation theory here doesn't take r²SCAN+rVV10 with spin. So this calculation moves atoms for the vibrations and the Born charges, and takes the electronic permittivity from HSE06, or failing that from PBEsol. It also repeats the whole in PBEsol, for comparison. But where the gap on the k-mesh is under 0.3 eV, it first relaxes the crystal again, with a U or in PBEsol, and in PBEsol perturbation theory gives everything.", "The remaining notes are on the crystal's structure and ground state.", "The magnetic order is undecided, since the states that were compared may fill their orbitals differently.", "In its magnetic order, a distortion strains the crystal by up to 0.9% and shifts atoms by up to 0.10 Å, which is averaged out in the structure that is given."]}, "run_times": {"this_calculation": ["r²SCAN+U+rVV10 single point (36 atoms, 20 k-points, spin-polarised): 61 s on 16 vCPUs (AMD EPYC).", "r²SCAN+U+rVV10 search for the lowest filling of the orbitals, 2 runs (36 atoms, 8 k-points, spin-polarised, light settings): 6.9 to 24 min each on 16 vCPUs (AMD EPYC).", "r²SCAN+U+rVV10 single point, 3 runs (36 atoms, 20 k-points, spin-polarised): 24 s to 6.2 min each on 16 vCPUs (AMD EPYC), summing to 8.2 min.", "r²SCAN+U+rVV10 relaxation, 4 runs (36 atoms, spin-polarised): from 90 s (20 k-points, 2 steps) to 8.7 min (20 k-points, 9 steps) on 16 vCPUs (AMD EPYC), summing to 16 min.", "r²SCAN+U+rVV10 single point with band energies, 2 runs (36 atoms, 56 k-points, spin-polarised): 2.2 min (bands at 31 k-points) and 3.1 min (bands at 71 k-points) on 16 vCPUs (AMD EPYC).", "r²SCAN+U+rVV10 finite-difference Γ-point phonons with their ground state, unfinished (36 atoms, 45 k-points, spin-polarised): 7.5 h on 16 vCPUs (AMD EPYC).", "Together these used 137 vCPU-hours."]}}